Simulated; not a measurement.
{"series": "Capture at the levels of N_i in diamond", "what_changes": "the charge", "about": "These values are gathered from the members' own records, and the series may have further members that aren't given here. A pair of members is compared in the methods that have both. The methods disagree on it if two put it in opposite orders, each by more than any stated margin, and it's otherwise too close to tell if one is within that margin. Signs are counted likewise. A percentage is null where the mean size is within the margin. Agreement between methods doesn't show that they're right.", "quantities": [{"quantity": "the level above the valence band, in eV", "methods_and_checks": ["DFT, in supercells of 120 to 224 sites, with the screened hybrid HSE06, r²SCAN with 1/ε∞ of exact exchange (DD-r²SCAN), the middle-range hybrid HISS and plain r²SCAN. Each has its own band edges and its own curves, along the line between the two charges' minima. A small v is a vacancy. HSE06's levels passed their lab check, missing 55 measured ones, mostly in Si, Ge and GaN, by 0.13 eV on average (10% of the gap), while HISS's and r²SCAN's failed it. HSE06's differences within a host missed by 0.14 eV, nearly their own mean size, its only three in oxides were about 0.4 eV too shallow, and no gate oxide or silicon nitride was checked."], "members": [{"member": "(+1/0)", "note": "Its own record has further notes.", "HSE06": 0.73, "DD-r²SCAN": 0.73, "HISS": 0.92, "r²SCAN": 0.24}, {"member": "(0/-1)", "HSE06": 4.02, "DD-r²SCAN": 4.27, "HISS": 4.59, "r²SCAN": 3.5}], "agreement": {"margin": 0.03, "all methods": {"on_each_member's_sign": {"agree": 2, "disagree": 0}, "on_each_pair's_order": {"agree": 1, "disagree": 0}}, "DD-r²SCAN against HSE06": {"on_each_member's_sign": {"agree": 2, "disagree": 0}, "on_each_pair's_order": {"agree": 1, "disagree": 0}, "mean_difference": 0.125, "mean_absolute_difference_as_percent_of_the_mean_size": 5.3, "mean_absolute_difference_in_changes_between_members_as_percent_of_their_mean_size": 7.6}, "HISS against HSE06": {"on_each_member's_sign": {"agree": 2, "disagree": 0}, "on_each_pair's_order": {"agree": 1, "disagree": 0}, "mean_difference": 0.38, "mean_absolute_difference_as_percent_of_the_mean_size": 16.0, "mean_absolute_difference_in_changes_between_members_as_percent_of_their_mean_size": 11.6}, "r²SCAN against HSE06": {"on_each_member's_sign": {"agree": 2, "disagree": 0}, "on_each_pair's_order": {"agree": 1, "disagree": 0}, "mean_difference": -0.505, "mean_absolute_difference_as_percent_of_the_mean_size": 21.3, "mean_absolute_difference_in_changes_between_members_as_percent_of_their_mean_size": 0.9}}}, {"quantity": "the mean of the two charges' relaxation energies, in eV", "methods_and_checks": ["DFT, in supercells of 120 to 224 sites, with the screened hybrid HSE06, r²SCAN with 1/ε∞ of exact exchange (DD-r²SCAN), the middle-range hybrid HISS and plain r²SCAN. Each has its own band edges and its own curves, along the line between the two charges' minima. A small v is a vacancy. These missed their lab check: 20 in HSE06, mostly in GaN, were too large by 0.17 eV on average (53% of their mean), as an offset and not a factor, though changes within a host were good to 28%."], "members": [{"member": "(+1/0)", "note": "Its own record has further notes.", "HSE06": 0.14, "DD-r²SCAN": 0.12, "HISS": 0.11, "r²SCAN": 0.13}, {"member": "(0/-1)", "HSE06": 0.06, "DD-r²SCAN": 0.06, "HISS": 0.06, "r²SCAN": 0.06}], "agreement": {"margin": 0.03, "all methods": {"on_each_member's_sign": {"agree": 2, "disagree": 0}, "on_each_pair's_order": {"agree": 1, "disagree": 0}}, "DD-r²SCAN against HSE06": {"on_each_member's_sign": {"agree": 2, "disagree": 0}, "on_each_pair's_order": {"agree": 1, "disagree": 0}, "mean_difference": -0.01, "mean_absolute_difference_as_percent_of_the_mean_size": 10.0, "mean_absolute_difference_in_changes_between_members_as_percent_of_their_mean_size": 25.0}, "HISS against HSE06": {"on_each_member's_sign": {"agree": 2, "disagree": 0}, "on_each_pair's_order": {"agree": 1, "disagree": 0}, "mean_difference": -0.015, "mean_absolute_difference_as_percent_of_the_mean_size": 15.0, "mean_absolute_difference_in_changes_between_members_as_percent_of_their_mean_size": 37.5}, "r²SCAN against HSE06": {"on_each_member's_sign": {"agree": 2, "disagree": 0}, "on_each_pair's_order": {"agree": 1, "disagree": 0}, "mean_difference": -0.005, "mean_absolute_difference_as_percent_of_the_mean_size": 5.0, "mean_absolute_difference_in_changes_between_members_as_percent_of_their_mean_size": 12.5}}}]}